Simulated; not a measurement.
{"formula": "Zr2Cu5Zn5", "space_group": "Pmmm", "property": "Bader charges", "method": {"name": "r²SCAN, with Bader's analysis of the density", "program": "our DFT code", "known_error": "In our tests on over 100 crystals, our DFT code's and VASP's mean charges of an element differed by 0.01 e in the median, and by about 0.3 e at most, in perchlorates, where our DFT code's match a calculation with all the electrons."}, "notes": ["Sites are numbered by element in the order of the structure's list, and are given only where an element's atoms differ by 0.05 e or more.", "A Bader charge is not an oxidation state: in a salt it's usually smaller, and in an alloy it also counts how the atoms share the space.", "Our own script averages the atoms' charges, and gives any maximum of the density on a bond between two like atoms of a non-metal or metalloid to those atoms.", "Electrons between the atoms, as in an electride, count as an atom's unless the density has a maximum there."], "values": {"mean_charges_e": {"Zr": 1.57, "Cu": -0.47, "Zn": -0.15}, "charges_of_unlike_sites_e": {"Zr1": 1.55, "Zr2": 1.6, "Cu1": -0.37, "Cu2": -0.47, "Cu3": -0.53}, "mean_basin_volumes_Å3": {"Zr": 15.8, "Cu": 13.9, "Zn": 14.2}}, "structure": {"cell": {"a": 4.115, "b": 4.93, "c": 8.479}, "sites": [["Zr", "1a", 0, 0, 0], ["Zr", "1g", 0, 0.5, 0.5], ["Cu", "1d", 0.5, 0, 0.5], ["Cu", "2q", 0, 0, 0.3356], ["Cu", "2r", 0, 0.5, 0.1663], ["Zn", "1f", 0.5, 0.5, 0], ["Zn", "4v", 0.5, 0.25, 0.2549]], "relaxed_in": "r²SCAN", "starting_structure": "a calculated one from the Alexandria database"}, "ground_state": {"method": "r²SCAN", "program": "our DFT code", "energy_above_hull_meV_per_atom": 4, "magnetic_order": "none"}, "run_times": {"this_property": ["Our DFT code, r²SCAN single point with Bader charges (12 atoms, 504 k-points): 49 s on 4 vCPUs (AMD EPYC)."]}}